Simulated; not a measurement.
{"material": "amorphous Er₀.₆La₀.₄O₁.₅ on GaN", "family": "amorphous insulators on GaN and silicon carbide", "design": {"channel": "GaN", "host": "Er", "guest": "La", "share": 0.4, "nitrogen": 0}, "what": "one periodic stack of amorphous Er₀.₆La₀.₄O₁.₅ and GaN(0001), with two interfaces", "formula": "Er24Ga120La16H18N120O69", "method": "Quenched from the melt with the learned potential PET-MAD, and partly relaxed in r²SCAN (our DFT code) with the channel's inner planes held. The barriers use this stack's line-up, HSE06 edges for the channel, and dielectric-dependent PBE0 edges for the vibrating glass. The channel is two mirrored halves, whose backs are capped with hydrogen and face each other across a gap.", "check_against_measurements": {"summary": "Barriers for holes were compared with 18 photoemission values from three groups, mostly of simple oxides on GaN. A change of insulator within one group's values was 0.63 eV off, against 1.03 eV for predicting no change, but among the metal oxides alone it was hardly better than predicting no change. Barriers for electrons failed the same check (1.6 eV off, no better than no change), and oxynitrides, the interface's own dipole and the other properties are unchecked.", "properties": {"barrier for holes": {"bar": "missed, with an error in a change of 0.63 eV, where 0.5 was allowed and predicting no change gives 1.03", "least_change_taken_as_resolved": "0.65 eV"}}, "failed": {"barrier for electrons": "an error in a change of 1.63 eV, against a bar of 0.50 and 1.60 for predicting no change"}}, "known_limit": "Against 12 measured cases on GaN and SiC, ten of this method's conduction edges were within about 0.8 eV, as often high as low. MgO's was about 3 eV too low, and that of an oxide of Al and Ti 1.5 eV too high. So a change in the barrier for electrons between insulators was no better than predicting none. Where our DFT code holds a lanthanide's 4f shell in the core, it uses pslibrary's PAW files with an added f projector. That projector was set by agreement with VASP, so a repeat in VASP isn't wholly independent.", "caveats": ["The learned potential treated Er as Y. DFT has Er with its 4f shell in the core, so the edges leave out any 4f levels.", "By our own rule, a cell is partly crystallised if its cations' strongest Bragg peak is over half a perfect crystal's. Glassy ones have 0.15 to 0.4 of it, and some lie between.", "The hybrid's gaps of these glasses can miss those of real films by about 2 eV either way. Silica's is 9.9 eV against a measured 8.9 (Afanas'ev and Stesmans, 2000), and MgO's barriers on GaN are 2.3 eV for holes and 0.1 for electrons, against a measured 1.2 and 2.8 (Supardan and colleagues, 2019)."], "quench_ps": 13.8, "partly_crystallised": false, "strongest_bragg_peak_of_the_cations": 0.336, "barriers_ev": {"electrons": 1.525, "holes": 0.766}, "r2scan_gap_at_one_k_point_ev": 2.36, "largest_force_left_ev_angstrom": 0.09, "structure_from_learned_potential": {"lattice_angstrom": [[9.567, 5.524, 0.0], [-9.567, 5.524, 0.0], [0.0, 0.0, 46.675]], "sites_fractional": [["Ga", 0.9994, 0.492, 0.6017], ["Ga", 0.1663, 0.8343, 0.5977], ["Ga", 0.9972, 0.9987, 0.6025], ["Ga", 0.1674, 0.3316, 0.6006], ["Ga", 0.3323, 0.665, 0.6012], ["Ga", 0.3348, 0.1621, 0.5899], ["Ga", 0.4954, 0.4946, 0.6019], ["Ga", 0.6656, 0.8272, 0.6024], ["Ga", 0.4993, 0.9967, 0.6031], ["Ga", 0.6674, 0.3279, 0.6044], ["Ga", 0.8311, 0.6589, 0.5996], ["Ga", 0.8298, 0.1605, 0.6042], ["N", 0.1639, 0.6632, 0.5874], ["N", 0.338, 0.9971, 0.5847], ["N", 0.1658, 0.1621, 0.5868], ["N", 0.3328, 0.4988, 0.587], ["N", 0.5007, 0.8315, 0.5883], ["N", 0.5027, 0.3317, 0.5876], ["N", 0.6632, 0.6597, 0.5875], ["N", 0.831, 0.9963, 0.5883], ["N", 0.6655, 0.1625, 0.5889], ["N", 0.8318, 0.4922, 0.5875], ["N", 0.9955, 0.8316, 0.587], ["N", 0.9973, 0.3239, 0.5876], ["Ga", 0.166, 0.6649, 0.5455], ["Ga", 0.3348, 0.9972, 0.5433], ["Ga", 0.1633, 0.166, 0.5443], ["Ga", 0.3336, 0.5003, 0.5455], ["Ga", 0.5006, 0.8334, 0.5462], ["Ga", 0.5044, 0.337, 0.5448], ["Ga", 0.6663, 0.6666, 0.5457], ["Ga", 0.8325, 0.9999, 0.5463], ["Ga", 0.667, 0.1663, 0.5467], ["Ga", 0.8334, 0.4985, 0.5458], ["Ga", 0.9986, 0.8334, 0.5453], ["Ga", 0.9985, 0.3315, 0.5459], ["N", 0.0, 0.5, 0.5318], ["N", 0.1667, 0.8333, 0.5318], ["N", 0.0, 0.0, 0.5318], ["N", 0.1667, 0.3333, 0.5318], ["N", 0.3333, 0.6667, 0.5318], ["N", 0.3333, 0.1667, 0.5318], ["N", 0.5, 0.5, 0.5318], ["N", 0.6667, 0.8333, 0.5318], ["N", 0.5, 0.0, 0.5318], ["N", 0.6667, 0.3333, 0.5318], ["N", 0.8333, 0.6667, 0.5318], ["N", 0.8333, 0.1667, 0.5318], ["Ga", 0.0, 0.5, 0.4898], ["Ga", 0.1667, 0.8333, 0.4898], ["Ga", 0.0, 0.0, 0.4898], ["Ga", 0.1667, 0.3333, 0.4898], ["Ga", 0.3333, 0.6667, 0.4898], ["Ga", 0.3333, 0.1667, 0.4898], ["Ga", 0.5, 0.5, 0.4898], ["Ga", 0.6667, 0.8333, 0.4898], ["Ga", 0.5, 0.0, 0.4898], ["Ga", 0.6667, 0.3333, 0.4898], ["Ga", 0.8333, 0.6667, 0.4898], ["Ga", 0.8333, 0.1667, 0.4898], ["N", 0.1667, 0.6667, 0.4761], ["N", 0.3333, 1.0, 0.4761], ["N", 0.1667, 0.1667, 0.4761], ["N", 0.3333, 0.5, 0.4761], ["N", 0.5, 0.8333, 0.4761], ["N", 0.5, 0.3333, 0.4761], ["N", 0.6667, 0.6667, 0.4761], ["N", 0.8333, 1.0, 0.4761], ["N", 0.6667, 0.1667, 0.4761], ["N", 0.8333, 0.5, 0.4761], ["N", 0.0, 0.8333, 0.4761], ["N", 1.0, 0.3333, 0.4761], ["Ga", 0.1667, 0.6667, 0.4342], ["Ga", 0.3333, 1.0, 0.4342], ["Ga", 0.1667, 0.1667, 0.4342], ["Ga", 0.3333, 0.5, 0.4342], ["Ga", 0.5, 0.8333, 0.4342], ["Ga", 0.5, 0.3333, 0.4342], ["Ga", 0.6667, 0.6667, 0.4342], ["Ga", 0.8333, 1.0, 0.4342], ["Ga", 0.6667, 0.1667, 0.4342], ["Ga", 0.8333, 0.5, 0.4342], ["Ga", 0.0, 0.8333, 0.4342], ["Ga", 1.0, 0.3333, 0.4342], ["N", 0.0, 0.5, 0.4205], ["N", 0.1667, 0.8333, 0.4205], ["N", 0.0, 0.0, 0.4205], ["N", 0.1667, 0.3333, 0.4205], ["N", 0.3333, 0.6667, 0.4205], ["N", 0.3333, 0.1667, 0.4205], ["N", 0.5, 0.5, 0.4205], ["N", 0.6667, 0.8333, 0.4205], ["N", 0.5, 0.0, 0.4205], ["N", 0.6667, 0.3333, 0.4205], ["N", 0.8333, 0.6667, 0.4205], ["N", 0.8333, 0.1667, 0.4205], ["Ga", 0.0, 0.5, 0.3786], ["Ga", 0.1667, 0.8333, 0.3786], ["Ga", 0.0, 0.0, 0.3786], ["Ga", 0.1667, 0.3333, 0.3786], ["Ga", 0.3333, 0.6667, 0.3786], ["Ga", 0.3333, 0.1667, 0.3786], ["Ga", 0.5, 0.5, 0.3786], ["Ga", 0.6667, 0.8333, 0.3786], ["Ga", 0.5, 0.0, 0.3786], ["Ga", 0.6667, 0.3333, 0.3786], ["Ga", 0.8333, 0.6667, 0.3786], ["Ga", 0.8333, 0.1667, 0.3786], ["N", 0.1667, 0.6667, 0.3648], ["N", 0.3333, 1.0, 0.3648], ["N", 0.1667, 0.1667, 0.3648], ["N", 0.3333, 0.5, 0.3648], ["N", 0.5, 0.8333, 0.3648], ["N", 0.5, 0.3333, 0.3648], ["N", 0.6667, 0.6667, 0.3648], ["N", 0.8333, 1.0, 0.3648], ["N", 0.6667, 0.1667, 0.3648], ["N", 0.8333, 0.5, 0.3648], ["N", 0.0, 0.8333, 0.3648], ["N", 1.0, 0.3333, 0.3648], ["H", 0.3333, 1.0, 0.343], ["H", 0.1667, 0.1667, 0.343], ["H", 0.3333, 0.5, 0.343], ["H", 0.5, 0.8333, 0.343], ["H", 0.6667, 0.6667, 0.343], ["H", 0.6667, 0.1667, 0.343], ["H", 0.8333, 0.5, 0.343], ["H", 0.0, 0.8333, 0.343], ["H", 1.0, 0.3333, 0.343], ["Ga", 0.004, 0.5068, 0.999], ["Ga", 0.1712, 0.8376, 0.9977], ["Ga", 0.007, 0.0033, 0.998], ["Ga", 0.1717, 0.3411, 0.9994], ["Ga", 0.3352, 0.6693, 0.001], ["Ga", 0.3418, 0.1749, 0.9996], ["Ga", 0.5017, 0.5046, 0.9994], ["Ga", 0.6667, 0.8362, 0.0098], ["Ga", 0.5083, 0.0026, 0.0022], ["Ga", 0.6728, 0.3337, 0.9994], ["Ga", 0.8358, 0.667, 0.9992], ["Ga", 0.8437, 0.1764, 0.9986], ["N", 0.1693, 0.6725, 0.0135], ["N", 0.338, 0.0044, 0.0125], ["N", 0.1694, 0.1704, 0.0126], ["N", 0.3372, 0.5036, 0.0142], ["N", 0.4997, 0.8331, 0.0166], ["N", 0.5081, 0.3406, 0.0134], ["N", 0.6705, 0.6695, 0.014], ["N", 0.8385, 0.004, 0.0123], ["N", 0.6751, 0.1699, 0.0143], ["N", 0.8357, 0.5024, 0.0134], ["N", 0.0037, 0.8363, 0.0124], ["N", 0.0061, 0.341, 0.0136], ["Ga", 0.1663, 0.6674, 0.0553], ["Ga", 0.3329, 0.0002, 0.0551], ["Ga", 0.1674, 0.1676, 0.055], ["Ga", 0.3337, 0.5001, 0.0557], ["Ga", 0.4975, 0.8328, 0.0578], ["Ga", 0.5014, 0.3341, 0.0553], ["Ga", 0.667, 0.6641, 0.0566], ["Ga", 0.8371, 0.0037, 0.0561], ["Ga", 0.6684, 0.1679, 0.0558], ["Ga", 0.8338, 0.4998, 0.0553], ["Ga", 0.001, 0.8338, 0.0548], ["Ga", 0.0013, 0.3352, 0.0553], ["N", 0.0, 0.5, 0.0694], ["N", 0.1667, 0.8333, 0.0694], ["N", 0.0, 0.0, 0.0694], ["N", 0.1667, 0.3333, 0.0694], ["N", 0.3333, 0.6667, 0.0694], ["N", 0.3333, 0.1667, 0.0694], ["N", 0.5, 0.5, 0.0694], ["N", 0.6667, 0.8333, 0.0694], ["N", 0.5, 0.0, 0.0694], ["N", 0.6667, 0.3333, 0.0694], ["N", 0.8333, 0.6667, 0.0694], ["N", 0.8333, 0.1667, 0.0694], ["Ga", 0.0, 0.5, 0.1113], ["Ga", 0.1667, 0.8333, 0.1113], ["Ga", 0.0, 0.0, 0.1113], ["Ga", 0.1667, 0.3333, 0.1113], ["Ga", 0.3333, 0.6667, 0.1113], ["Ga", 0.3333, 0.1667, 0.1113], ["Ga", 0.5, 0.5, 0.1113], ["Ga", 0.6667, 0.8333, 0.1113], ["Ga", 0.5, 0.0, 0.1113], ["Ga", 0.6667, 0.3333, 0.1113], ["Ga", 0.8333, 0.6667, 0.1113], ["Ga", 0.8333, 0.1667, 0.1113], ["N", 0.1667, 0.6667, 0.125], ["N", 0.3333, 1.0, 0.125], ["N", 0.1667, 0.1667, 0.125], ["N", 0.3333, 0.5, 0.125], ["N", 0.5, 0.8333, 0.125], ["N", 0.5, 0.3333, 0.125], ["N", 0.6667, 0.6667, 0.125], ["N", 0.8333, 1.0, 0.125], ["N", 0.6667, 0.1667, 0.125], ["N", 0.8333, 0.5, 0.125], ["N", 0.0, 0.8333, 0.125], ["N", 1.0, 0.3333, 0.125], ["Ga", 0.1667, 0.6667, 0.1669], ["Ga", 0.3333, 1.0, 0.1669], ["Ga", 0.1667, 0.1667, 0.1669], ["Ga", 0.3333, 0.5, 0.1669], ["Ga", 0.5, 0.8333, 0.1669], ["Ga", 0.5, 0.3333, 0.1669], ["Ga", 0.6667, 0.6667, 0.1669], ["Ga", 0.8333, 1.0, 0.1669], ["Ga", 0.6667, 0.1667, 0.1669], ["Ga", 0.8333, 0.5, 0.1669], ["Ga", 0.0, 0.8333, 0.1669], ["Ga", 1.0, 0.3333, 0.1669], ["N", 0.0, 0.5, 0.1806], ["N", 0.1667, 0.8333, 0.1806], ["N", 0.0, 0.0, 0.1806], ["N", 0.1667, 0.3333, 0.1806], ["N", 0.3333, 0.6667, 0.1806], ["N", 0.3333, 0.1667, 0.1806], ["N", 0.5, 0.5, 0.1806], ["N", 0.6667, 0.8333, 0.1806], ["N", 0.5, 0.0, 0.1806], ["N", 0.6667, 0.3333, 0.1806], ["N", 0.8333, 0.6667, 0.1806], ["N", 0.8333, 0.1667, 0.1806], ["Ga", 0.0, 0.5, 0.2226], ["Ga", 0.1667, 0.8333, 0.2226], ["Ga", 0.0, 0.0, 0.2226], ["Ga", 0.1667, 0.3333, 0.2226], ["Ga", 0.3333, 0.6667, 0.2226], ["Ga", 0.3333, 0.1667, 0.2226], ["Ga", 0.5, 0.5, 0.2226], ["Ga", 0.6667, 0.8333, 0.2226], ["Ga", 0.5, 0.0, 0.2226], ["Ga", 0.6667, 0.3333, 0.2226], ["Ga", 0.8333, 0.6667, 0.2226], ["Ga", 0.8333, 0.1667, 0.2226], ["N", 0.1667, 0.6667, 0.2363], ["N", 0.3333, 1.0, 0.2363], ["N", 0.1667, 0.1667, 0.2363], ["N", 0.3333, 0.5, 0.2363], ["N", 0.5, 0.8333, 0.2363], ["N", 0.5, 0.3333, 0.2363], ["N", 0.6667, 0.6667, 0.2363], ["N", 0.8333, 1.0, 0.2363], ["N", 0.6667, 0.1667, 0.2363], ["N", 0.8333, 0.5, 0.2363], ["N", 0.0, 0.8333, 0.2363], ["N", 1.0, 0.3333, 0.2363], ["H", 0.3333, 1.0, 0.2581], ["H", 0.1667, 0.1667, 0.2581], ["H", 0.3333, 0.5, 0.2581], ["H", 0.5, 0.8333, 0.2581], ["H", 0.6667, 0.6667, 0.2581], ["H", 0.6667, 0.1667, 0.2581], ["H", 0.8333, 0.5, 0.2581], ["H", 0.0, 0.8333, 0.2581], ["H", 1.0, 0.3333, 0.2581], ["Er", 0.5901, 0.1081, 0.7968], ["La", 0.0123, 0.3046, 0.6724], ["O", 0.2481, 0.6664, 0.7662], ["La", 0.2231, 0.6772, 0.8647], ["O", 0.3619, 0.4853, 0.7478], ["Er", 0.8059, 0.9687, 0.6719], ["O", 0.9069, 0.2706, 0.8453], ["O", 0.672, 0.3101, 0.9601], ["O", 0.7181, 0.9696, 0.9123], ["Er", 0.7911, 0.067, 0.7437], ["O", 0.8732, 0.1937, 0.9595], ["O", 0.4273, 0.353, 0.8138], ["La", 0.7537, 0.0639, 0.8664], ["O", 0.3543, 0.2437, 0.9028], ["O", 0.7495, 0.3302, 0.7964], ["O", 0.9913, 0.4575, 0.6401], ["O", 0.1788, 0.5046, 0.7036], ["O", 0.2601, 0.5185, 0.8377], ["O", 0.2103, 0.8845, 0.8701], ["O", 0.6053, 0.6409, 0.8269], ["O", 0.0579, 0.932, 0.8115], ["La", 0.288, 0.1742, 0.6604], ["O", 0.6613, 0.3213, 0.6436], ["O", 0.1835, 0.3599, 0.9597], ["Er", 0.3586, 0.0286, 0.7379], ["O", 0.8164, 0.2735, 0.901], ["La", 0.7863, 0.8565, 0.8023], ["O", 0.7057, 0.4766, 0.8579], ["O", 0.3533, 0.7145, 0.9043], ["O", 0.0594, 0.6802, 0.6814], ["Er", 0.7746, 0.3586, 0.7455], ["La", 0.4089, 0.1006, 0.8699], ["Er", 0.2427, 0.1555, 0.7978], ["O", 0.7057, 0.5129, 0.6996], ["Er", 0.6937, 0.6632, 0.8697], ["O", 0.4842, 0.0614, 0.9107], ["La", 0.3173, 0.3755, 0.8651], ["O", 0.0074, 0.0158, 0.6421], ["O", 0.5057, 0.6107, 0.6973], ["Er", 0.0099, 0.8318, 0.6621], ["O", 0.4496, 0.1838, 0.6992], ["Er", 0.1499, 0.3279, 0.7394], ["O", 0.8873, 0.7739, 0.9017], ["Er", 0.0567, 0.997, 0.7254], ["O", 0.5189, 0.5527, 0.8987], ["O", 0.2429, 0.1668, 0.7469], ["Er", 0.8727, 0.4319, 0.866], ["O", 0.2112, 0.1438, 0.8497], ["Er", 0.6608, 0.631, 0.6665], ["O", 0.1794, 0.3663, 0.9051], ["Er", 0.1296, 0.6613, 0.7255], ["O", 0.6621, 0.9594, 0.7043], ["Er", 0.9932, 0.6854, 0.9329], ["O", 0.5376, 0.9768, 0.9649], ["O", 0.2621, 0.3089, 0.6928], ["O", 0.9698, 0.1322, 0.7087], ["O", 0.0239, 0.5779, 0.8315], ["Er", 0.0077, 0.3755, 0.9303], ["Er", 0.6801, 0.1351, 0.9357], ["La", 0.6111, 0.1321, 0.6798], ["Er", 0.6632, 0.4719, 0.8081], ["O", 0.6301, 0.4429, 0.7594], ["O", 0.675, 0.8095, 0.6415], ["Er", 0.3607, 0.5526, 0.9313], ["La", 0.5484, 0.3776, 0.9324], ["O", 0.562, 0.056, 0.8438], ["La", 0.4688, 0.3831, 0.7229], ["O", 0.0041, 0.5241, 0.9596], ["O", 0.1739, 0.8395, 0.9571], ["O", 0.4823, 0.4778, 0.6413], ["La", 0.0015, 0.3721, 0.804], ["O", 0.6041, 0.7225, 0.7661], ["O", 0.177, 0.9906, 0.6887], ["O", 0.8376, 0.6738, 0.7918], ["O", 0.8243, 0.3191, 0.6976], ["O", 0.3486, 0.8517, 0.7097], ["O", 0.8362, 0.6474, 0.6393], ["O", 0.1614, 0.3063, 0.788], ["La", 0.4582, 0.7298, 0.7331], ["O", 0.8543, 0.8187, 0.6938], ["La", 0.0758, 0.7465, 0.7908], ["O", 0.1895, 0.889, 0.6349], ["Er", 0.186, 0.1886, 0.9361], ["O", 0.8148, 0.1392, 0.6442], ["O", 0.0291, 0.5615, 0.8985], ["Er", 0.3292, 0.5108, 0.6682], ["O", 0.5103, 0.5281, 0.9601], ["O", 0.8257, 0.6699, 0.9597], ["O", 0.0048, 0.0048, 0.9574], ["O", 0.9354, 0.5769, 0.7485], ["Er", 0.0471, 0.9343, 0.8573], ["Er", 0.2894, 0.814, 0.6641], ["O", 0.734, 0.0314, 0.7909], ["La", 0.7844, 0.6775, 0.7417], ["O", 0.9383, 0.2955, 0.754], ["Er", 0.3642, 0.8632, 0.9363], ["O", 0.369, 0.051, 0.7862], ["O", 0.8289, 0.8988, 0.8538], ["O", 0.3237, 0.6664, 0.6406], ["O", 0.3546, 0.2082, 0.9608], ["O", 0.8825, 0.9295, 0.7547], ["O", 0.6054, 0.1239, 0.7464], ["Er", 0.8484, 0.4852, 0.6682], ["O", 0.1864, 0.3255, 0.6393], ["La", 0.3937, 0.5433, 0.7963], ["La", 0.7887, 0.8483, 0.9379], ["O", 0.4738, 0.9915, 0.6422], ["O", 0.1302, 0.8588, 0.7449], ["O", 0.3487, 0.6875, 0.9624]]}, "structure_after_r2scan": {"lattice_angstrom": [[9.567, 5.524, 0.0], [-9.567, 5.524, 0.0], [0.0, 0.0, 46.675]], "sites_fractional": [["Ga", 0.9969, 0.4933, 0.6027], ["Ga", 0.1631, 0.8309, 0.5989], ["Ga", 0.9952, 0.9981, 0.6027], ["Ga", 0.1643, 0.3325, 0.6012], ["Ga", 0.3313, 0.6652, 0.6003], ["Ga", 0.3337, 0.1628, 0.5909], ["Ga", 0.4952, 0.4962, 0.6021], ["Ga", 0.6644, 0.829, 0.6027], ["Ga", 0.4949, 0.9931, 0.605], ["Ga", 0.6644, 0.3261, 0.6047], ["Ga", 0.828, 0.6587, 0.6004], ["Ga", 0.8293, 0.1622, 0.605], ["N", 0.1618, 0.6621, 0.5873], ["N", 0.3341, 0.9959, 0.5861], ["N", 0.1646, 0.1632, 0.5874], ["N", 0.3312, 0.4974, 0.587], ["N", 0.5, 0.8324, 0.5882], ["N", 0.5014, 0.3323, 0.5877], ["N", 0.6622, 0.6616, 0.5877], ["N", 0.8305, 0.9981, 0.5885], ["N", 0.6622, 0.1598, 0.5896], ["N", 0.8292, 0.4924, 0.588], ["N", 0.9939, 0.8308, 0.5875], ["N", 0.9952, 0.3261, 0.5881], ["Ga", 0.1654, 0.6647, 0.5457], ["Ga", 0.3346, 0.9969, 0.5443], ["Ga", 0.1634, 0.1663, 0.5448], ["Ga", 0.3333, 0.5, 0.5456], ["Ga", 0.5008, 0.834, 0.5464], ["Ga", 0.5042, 0.3369, 0.5451], ["Ga", 0.6663, 0.6669, 0.546], ["Ga", 0.8323, 0.0003, 0.5466], ["Ga", 0.6664, 0.1655, 0.5473], ["Ga", 0.8332, 0.4986, 0.5463], ["Ga", 0.9984, 0.8331, 0.5457], ["Ga", 0.9981, 0.3319, 0.5464], ["N", 0.0, 0.5, 0.5318], ["N", 0.1667, 0.8333, 0.5318], ["N", 0.0, 0.0, 0.5318], ["N", 0.1667, 0.3333, 0.5318], ["N", 0.3333, 0.6667, 0.5318], ["N", 0.3333, 0.1667, 0.5318], ["N", 0.5, 0.5, 0.5318], ["N", 0.6667, 0.8333, 0.5318], ["N", 0.5, 0.0, 0.5318], ["N", 0.6667, 0.3333, 0.5318], ["N", 0.8333, 0.6667, 0.5318], ["N", 0.8333, 0.1667, 0.5318], ["Ga", 0.0, 0.5, 0.4898], ["Ga", 0.1667, 0.8333, 0.4898], ["Ga", 0.0, 0.0, 0.4898], ["Ga", 0.1667, 0.3333, 0.4898], ["Ga", 0.3333, 0.6667, 0.4898], ["Ga", 0.3333, 0.1667, 0.4898], ["Ga", 0.5, 0.5, 0.4898], ["Ga", 0.6667, 0.8333, 0.4898], ["Ga", 0.5, 0.0, 0.4898], ["Ga", 0.6667, 0.3333, 0.4898], ["Ga", 0.8333, 0.6667, 0.4898], ["Ga", 0.8333, 0.1667, 0.4898], ["N", 0.1667, 0.6667, 0.4761], ["N", 0.3333, 1.0, 0.4761], ["N", 0.1667, 0.1667, 0.4761], ["N", 0.3333, 0.5, 0.4761], ["N", 0.5, 0.8333, 0.4761], ["N", 0.5, 0.3333, 0.4761], ["N", 0.6667, 0.6667, 0.4761], ["N", 0.8333, 1.0, 0.4761], ["N", 0.6667, 0.1667, 0.4761], ["N", 0.8333, 0.5, 0.4761], ["N", 0.0, 0.8333, 0.4761], ["N", 1.0, 0.3333, 0.4761], ["Ga", 0.1667, 0.6667, 0.4342], ["Ga", 0.3333, 1.0, 0.4342], ["Ga", 0.1667, 0.1667, 0.4342], ["Ga", 0.3333, 0.5, 0.4342], ["Ga", 0.5, 0.8333, 0.4342], ["Ga", 0.5, 0.3333, 0.4342], ["Ga", 0.6667, 0.6667, 0.4342], ["Ga", 0.8333, 1.0, 0.4342], ["Ga", 0.6667, 0.1667, 0.4342], ["Ga", 0.8333, 0.5, 0.4342], ["Ga", 0.0, 0.8333, 0.4342], ["Ga", 1.0, 0.3333, 0.4342], ["N", 0.0, 0.5, 0.4205], ["N", 0.1667, 0.8333, 0.4205], ["N", 0.0, 0.0, 0.4205], ["N", 0.1667, 0.3333, 0.4205], ["N", 0.3333, 0.6667, 0.4205], ["N", 0.3333, 0.1667, 0.4205], ["N", 0.5, 0.5, 0.4205], ["N", 0.6667, 0.8333, 0.4205], ["N", 0.5, 0.0, 0.4205], ["N", 0.6667, 0.3333, 0.4205], ["N", 0.8333, 0.6667, 0.4205], ["N", 0.8333, 0.1667, 0.4205], ["Ga", 0.0, 0.5, 0.3786], ["Ga", 0.1667, 0.8333, 0.3786], ["Ga", 0.0, 0.0, 0.3786], ["Ga", 0.1667, 0.3333, 0.3786], ["Ga", 0.3333, 0.6667, 0.3786], ["Ga", 0.3333, 0.1667, 0.3786], ["Ga", 0.5, 0.5, 0.3786], ["Ga", 0.6667, 0.8333, 0.3786], ["Ga", 0.5, 0.0, 0.3786], ["Ga", 0.6667, 0.3333, 0.3786], ["Ga", 0.8333, 0.6667, 0.3786], ["Ga", 0.8333, 0.1667, 0.3786], ["N", 0.1667, 0.6667, 0.3648], ["N", 0.3333, 1.0, 0.3648], ["N", 0.1667, 0.1667, 0.3648], ["N", 0.3333, 0.5, 0.3648], ["N", 0.5, 0.8333, 0.3648], ["N", 0.5, 0.3333, 0.3648], ["N", 0.6667, 0.6667, 0.3648], ["N", 0.8333, 1.0, 0.3648], ["N", 0.6667, 0.1667, 0.3648], ["N", 0.8333, 0.5, 0.3648], ["N", 0.0, 0.8333, 0.3648], ["N", 1.0, 0.3333, 0.3648], ["H", 0.3333, 1.0, 0.343], ["H", 0.1667, 0.1667, 0.343], ["H", 0.3333, 0.5, 0.343], ["H", 0.5, 0.8333, 0.343], ["H", 0.6667, 0.6667, 0.343], ["H", 0.6667, 0.1667, 0.343], ["H", 0.8333, 0.5, 0.343], ["H", 0.0, 0.8333, 0.343], ["H", 1.0, 0.3333, 0.343], ["Ga", 0.0029, 0.5063, 0.9981], ["Ga", 0.17, 0.8368, 0.9971], ["Ga", 0.0056, 0.0035, 0.9972], ["Ga", 0.1704, 0.3414, 0.999], ["Ga", 0.3354, 0.6693, 0.0005], ["Ga", 0.339, 0.1753, 0.999], ["Ga", 0.5004, 0.5044, 0.9985], ["Ga", 0.6657, 0.837, 0.0091], ["Ga", 0.5059, 0.0029, 0.0021], ["Ga", 0.6703, 0.3329, 0.9988], ["Ga", 0.8353, 0.6668, 0.9988], ["Ga", 0.8419, 0.1767, 0.9982], ["N", 0.1688, 0.6721, 0.0131], ["N", 0.3356, 0.0045, 0.0123], ["N", 0.1674, 0.1704, 0.0126], ["N", 0.3367, 0.5035, 0.014], ["N", 0.499, 0.8337, 0.0164], ["N", 0.5063, 0.3404, 0.0132], ["N", 0.6695, 0.6698, 0.0135], ["N", 0.838, 0.0047, 0.0123], ["N", 0.6737, 0.17, 0.0142], ["N", 0.8347, 0.5018, 0.0131], ["N", 0.0033, 0.8367, 0.0121], ["N", 0.0049, 0.3413, 0.0134], ["Ga", 0.1661, 0.6673, 0.0549], ["Ga", 0.3324, 0.0003, 0.0548], ["Ga", 0.167, 0.1676, 0.0547], ["Ga", 0.3336, 0.5, 0.0554], ["Ga", 0.4975, 0.8329, 0.0575], ["Ga", 0.5012, 0.3341, 0.0549], ["Ga", 0.6669, 0.6641, 0.0561], ["Ga", 0.8371, 0.0038, 0.0558], ["Ga", 0.6683, 0.168, 0.0555], ["Ga", 0.8336, 0.4996, 0.0549], ["Ga", 0.0011, 0.834, 0.0544], ["Ga", 0.0013, 0.3354, 0.055], ["N", 0.0, 0.5, 0.0694], ["N", 0.1667, 0.8333, 0.0694], ["N", 0.0, 0.0, 0.0694], ["N", 0.1667, 0.3333, 0.0694], ["N", 0.3333, 0.6667, 0.0694], ["N", 0.3333, 0.1667, 0.0694], ["N", 0.5, 0.5, 0.0694], ["N", 0.6667, 0.8333, 0.0694], ["N", 0.5, 0.0, 0.0694], ["N", 0.6667, 0.3333, 0.0694], ["N", 0.8333, 0.6667, 0.0694], ["N", 0.8333, 0.1667, 0.0694], ["Ga", 0.0, 0.5, 0.1113], ["Ga", 0.1667, 0.8333, 0.1113], ["Ga", 0.0, 0.0, 0.1113], ["Ga", 0.1667, 0.3333, 0.1113], ["Ga", 0.3333, 0.6667, 0.1113], ["Ga", 0.3333, 0.1667, 0.1113], ["Ga", 0.5, 0.5, 0.1113], ["Ga", 0.6667, 0.8333, 0.1113], ["Ga", 0.5, 0.0, 0.1113], ["Ga", 0.6667, 0.3333, 0.1113], ["Ga", 0.8333, 0.6667, 0.1113], ["Ga", 0.8333, 0.1667, 0.1113], ["N", 0.1667, 0.6667, 0.125], ["N", 0.3333, 1.0, 0.125], ["N", 0.1667, 0.1667, 0.125], ["N", 0.3333, 0.5, 0.125], ["N", 0.5, 0.8333, 0.125], ["N", 0.5, 0.3333, 0.125], ["N", 0.6667, 0.6667, 0.125], ["N", 0.8333, 1.0, 0.125], ["N", 0.6667, 0.1667, 0.125], ["N", 0.8333, 0.5, 0.125], ["N", 0.0, 0.8333, 0.125], ["N", 1.0, 0.3333, 0.125], ["Ga", 0.1667, 0.6667, 0.1669], ["Ga", 0.3333, 1.0, 0.1669], ["Ga", 0.1667, 0.1667, 0.1669], ["Ga", 0.3333, 0.5, 0.1669], ["Ga", 0.5, 0.8333, 0.1669], ["Ga", 0.5, 0.3333, 0.1669], ["Ga", 0.6667, 0.6667, 0.1669], ["Ga", 0.8333, 1.0, 0.1669], ["Ga", 0.6667, 0.1667, 0.1669], ["Ga", 0.8333, 0.5, 0.1669], ["Ga", 0.0, 0.8333, 0.1669], ["Ga", 1.0, 0.3333, 0.1669], ["N", 0.0, 0.5, 0.1806], ["N", 0.1667, 0.8333, 0.1806], ["N", 0.0, 0.0, 0.1806], ["N", 0.1667, 0.3333, 0.1806], ["N", 0.3333, 0.6667, 0.1806], ["N", 0.3333, 0.1667, 0.1806], ["N", 0.5, 0.5, 0.1806], ["N", 0.6667, 0.8333, 0.1806], ["N", 0.5, 0.0, 0.1806], ["N", 0.6667, 0.3333, 0.1806], ["N", 0.8333, 0.6667, 0.1806], ["N", 0.8333, 0.1667, 0.1806], ["Ga", 0.0, 0.5, 0.2226], ["Ga", 0.1667, 0.8333, 0.2226], ["Ga", 0.0, 0.0, 0.2226], ["Ga", 0.1667, 0.3333, 0.2226], ["Ga", 0.3333, 0.6667, 0.2226], ["Ga", 0.3333, 0.1667, 0.2226], ["Ga", 0.5, 0.5, 0.2226], ["Ga", 0.6667, 0.8333, 0.2226], ["Ga", 0.5, 0.0, 0.2226], ["Ga", 0.6667, 0.3333, 0.2226], ["Ga", 0.8333, 0.6667, 0.2226], ["Ga", 0.8333, 0.1667, 0.2226], ["N", 0.1667, 0.6667, 0.2363], ["N", 0.3333, 1.0, 0.2363], ["N", 0.1667, 0.1667, 0.2363], ["N", 0.3333, 0.5, 0.2363], ["N", 0.5, 0.8333, 0.2363], ["N", 0.5, 0.3333, 0.2363], ["N", 0.6667, 0.6667, 0.2363], ["N", 0.8333, 1.0, 0.2363], ["N", 0.6667, 0.1667, 0.2363], ["N", 0.8333, 0.5, 0.2363], ["N", 0.0, 0.8333, 0.2363], ["N", 1.0, 0.3333, 0.2363], ["H", 0.3333, 1.0, 0.2581], ["H", 0.1667, 0.1667, 0.2581], ["H", 0.3333, 0.5, 0.2581], ["H", 0.5, 0.8333, 0.2581], ["H", 0.6667, 0.6667, 0.2581], ["H", 0.6667, 0.1667, 0.2581], ["H", 0.8333, 0.5, 0.2581], ["H", 0.0, 0.8333, 0.2581], ["H", 1.0, 0.3333, 0.2581], ["Er", 0.5665, 0.0999, 0.7953], ["La", 0.0082, 0.3232, 0.6756], ["O", 0.2365, 0.6733, 0.7655], ["La", 0.2006, 0.663, 0.8647], ["O", 0.3268, 0.4743, 0.7471], ["Er", 0.8055, 0.9786, 0.6721], ["O", 0.8784, 0.256, 0.8457], ["O", 0.6616, 0.3041, 0.9598], ["O", 0.7092, 0.967, 0.9138], ["Er", 0.7695, 0.0599, 0.7431], ["O", 0.8665, 0.1969, 0.9593], ["O", 0.4105, 0.3388, 0.8138], ["La", 0.7224, 0.0499, 0.8667], ["O", 0.3442, 0.2388, 0.9028], ["O", 0.7278, 0.3185, 0.796], ["O", 0.9851, 0.4688, 0.6414], ["O", 0.2118, 0.5751, 0.6961], ["O", 0.2438, 0.5104, 0.8374], ["O", 0.1827, 0.8707, 0.869], ["O", 0.5831, 0.6248, 0.8278], ["O", 0.0395, 0.9266, 0.8119], ["La", 0.2596, 0.1699, 0.6623], ["O", 0.6537, 0.3151, 0.6437], ["O", 0.1784, 0.3604, 0.9595], ["Er", 0.3352, 0.0274, 0.7372], ["O", 0.8035, 0.269, 0.9017], ["La", 0.7603, 0.8454, 0.8017], ["O", 0.69, 0.4671, 0.8577], ["O", 0.3323, 0.701, 0.905], ["O", 0.0299, 0.6726, 0.6845], ["Er", 0.7602, 0.3516, 0.7461], ["La", 0.3849, 0.0851, 0.8697], ["Er", 0.2243, 0.1428, 0.7988], ["O", 0.6937, 0.5159, 0.6993], ["Er", 0.6815, 0.6532, 0.8686], ["O", 0.4794, 0.0472, 0.9093], ["La", 0.309, 0.3709, 0.8641], ["O", 0.0064, 0.0117, 0.6423], ["O", 0.4963, 0.6069, 0.6975], ["Er", 0.9999, 0.8265, 0.6629], ["O", 0.4289, 0.185, 0.7002], ["Er", 0.1285, 0.2965, 0.7433], ["O", 0.8778, 0.7636, 0.9007], ["Er", 0.0286, 0.9829, 0.7256], ["O", 0.5121, 0.5518, 0.8985], ["O", 0.2141, 0.1526, 0.7478], ["Er", 0.8528, 0.4199, 0.8661], ["O", 0.1922, 0.1342, 0.8504], ["Er", 0.6565, 0.6433, 0.6674], ["O", 0.1713, 0.3641, 0.9056], ["Er", 0.1148, 0.6689, 0.7265], ["O", 0.6533, 0.9605, 0.7033], ["Er", 0.9898, 0.6812, 0.9322], ["O", 0.5282, 0.9762, 0.9648], ["O", 0.2389, 0.3162, 0.6942], ["O", 0.9554, 0.128, 0.7091], ["O", 0.0014, 0.5607, 0.8323], ["Er", 0.9971, 0.3721, 0.929], ["Er", 0.6723, 0.1303, 0.9357], ["La", 0.5889, 0.1232, 0.6812], ["Er", 0.6455, 0.461, 0.8077], ["O", 0.6155, 0.4345, 0.7594], ["O", 0.6768, 0.8189, 0.6418], ["Er", 0.3528, 0.547, 0.9306], ["La", 0.5417, 0.3733, 0.9311], ["O", 0.5396, 0.0523, 0.842], ["La", 0.4566, 0.3884, 0.7224], ["O", 0.0016, 0.5223, 0.9588], ["O", 0.1717, 0.8322, 0.9565], ["O", 0.4847, 0.4862, 0.6415], ["La", 0.9798, 0.3598, 0.8045], ["O", 0.5806, 0.7011, 0.7654], ["O", 0.1552, 0.9876, 0.6904], ["O", 0.8169, 0.6642, 0.7931], ["O", 0.8112, 0.3214, 0.6988], ["O", 0.3337, 0.8627, 0.7103], ["O", 0.8242, 0.6465, 0.6403], ["O", 0.1422, 0.2897, 0.7897], ["La", 0.4346, 0.7238, 0.7314], ["O", 0.8441, 0.8219, 0.6937], ["La", 0.0585, 0.7391, 0.7916], ["O", 0.1733, 0.8598, 0.6371], ["Er", 0.1789, 0.191, 0.9357], ["O", 0.8243, 0.1498, 0.6451], ["O", 0.0083, 0.5482, 0.8986], ["Er", 0.3277, 0.5117, 0.6665], ["O", 0.5058, 0.525, 0.9593], ["O", 0.8279, 0.6681, 0.9595], ["O", 0.0024, 0.0069, 0.9568], ["O", 0.9244, 0.5662, 0.751], ["Er", 0.0262, 0.9283, 0.8569], ["Er", 0.266, 0.7799, 0.6664], ["O", 0.6972, 0.0119, 0.7886], ["La", 0.7705, 0.6696, 0.7421], ["O", 0.921, 0.2828, 0.7544], ["Er", 0.3606, 0.8565, 0.9361], ["O", 0.3476, 0.0427, 0.7852], ["O", 0.8055, 0.8871, 0.8543], ["O", 0.3251, 0.664, 0.6392], ["O", 0.3443, 0.2081, 0.9605], ["O", 0.858, 0.9243, 0.7548], ["O", 0.5883, 0.1221, 0.7454], ["Er", 0.8272, 0.4812, 0.6686], ["O", 0.1743, 0.3273, 0.6401], ["La", 0.3775, 0.5332, 0.7954], ["La", 0.7846, 0.8403, 0.9358], ["O", 0.4604, 0.9759, 0.6439], ["O", 0.1042, 0.8507, 0.7452], ["O", 0.3543, 0.687, 0.9621]]}, "definitions": "The barrier for holes is the channel's valence edge less the insulator's, and that for electrons is the insulator's conduction edge less the channel's. By our own rule, the glass's valence edge passes over one filled level for every 20 anions, which in oxides usually puts it 0.2 to 0.7 eV under the highest, and with nitrogen can put it further. Its conduction edge passes over up to as many empty levels that are spread over fewer than ten atoms.", "run_times": ["r²SCAN and HSE06 on the channel's crystal in our DFT code (4 atoms): 11 s on 16 vCPUs (Intel Xeon).", "melt, quench and vibrations of the glass with PET-MAD, 6 runs (95 atoms): 1,516 to 1,742 s each on 4 vCPUs (AMD EPYC).", "r²SCAN relaxation of the glass in our DFT code, 6 runs (95 atoms): 236 to 958 s each on 16 vCPUs (Intel Xeon).", "levels of the glass in our DFT code, once with HSE06 and twice with dielectric-dependent PBE0, 6 runs (95 atoms): 348 to 632 s each on 16 vCPUs (Intel Xeon).", "melt and quench of the insulator on the channel with PET-MAD, 10 runs (277 atoms): 1,313 to 5,399 s each on 16 vCPUs (AMD EPYC).", "r²SCAN relaxation of the stack in our DFT code, 10 runs (367 atoms): 609 to 1,323 s each on 16 vCPUs (Intel Xeon)."]}